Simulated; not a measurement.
{"property": "formation energy and charge levels of a defect in a 2D semiconductor or insulator", "host": "monolayer WS₂ (2H) under 2% biaxial compression", "formula": "WS2", "defect": "W on a site of S", "symbol": "W_S", "series": ["Atoms on a site of S, in monolayer WS₂ under 2% biaxial compression, with what is put in changing", "W_S in monolayer WS₂, with the biaxial strain changing"], "method": "Plane-wave PAW DFT in our DFT code, on a free-standing monolayer that repeats only in its plane, with no symmetry and no vibrations. r²SCAN+rVV10 made 94 rough relaxations in a cell of 48 sites at one k-point, from different sites, remade bonds, random moves and net spins, and from the lowest neutral shapes among 120 relaxations in the learned potential PET-MAD and in another. r²SCAN+rVV10 relaxed the lowest few at each charge in the main cell of 108 sites at Γ, and HSE06, which has no dispersion here, relaxed the lowest few of those, and each charge's shape at the next. r²SCAN+rVV10 also tried HSE06's lowest. rev-vdW-DF2 relaxed only r²SCAN+rVV10's lowest, or failing that HSE06's. Each of these three functionals has its own lattice, which is strained and held. Forces were brought under 0.025 eV/Å. The charges from −2 to +2 were tried. The screened hybrid is a single point on HSE06's structure. It is r²SCAN with a share of exact exchange that follows the sheet's calculated screening, from 7% at short range to 100% at long range. Spin–orbit coupling is only in the values that name it, which are single points with any moment along the normal. Each listed charge's lowest state in the main cell was tested by our DFT code's search for lower electronic states. A charged cell is corrected to a lone defect by our own form of the dielectric-slab correction (after Komsa and others, Phys. Rev. X 4, 031044), with r²SCAN+rVV10's static polarisabilities and the far atoms' potentials.", "lab_check_and_known_error": "This kind missed its lab check for levels, sites and ionisation energies, and passed it for the type of doping. The levels were measured by tunnelling in Mo and W dichalcogenides on substrates, while these sheets are free, and are themselves uncertain by 0.1 to 0.35 eV. With spin–orbit shifts added, HSE06's one-electron levels missed 21 measured depths by 0.30 eV on average (14% of the gap, against a mark of 10%), mostly by being shallower, and ordered 87% of clearly different pairs rightly. Its charge transition levels missed 12 by 0.29 eV (15%), the screened hybrid's by 0.27 (14%), and both ordered only 55% rightly. HSE06 had the measured type of doping in 24 of 26 cases, and the site, shape or spin in 10 of 14, some of them measured on thicker crystals, and two hosts' ionisation energies missed by 3% on average. Before doubtful measurements were set aside those were 25 of 29, 10 of 15 and, for three hosts, 6%. No formation energy was checked against a measurement. In r²SCAN+rVV10, and mostly in Mo and W dichalcogenides, a cell about twice as large moved formation energies and levels by 0.02 eV on average (under 1% of the mean energy or gap), though a shallow carrier's can move by 0.2. In that functional VASP repeated 49 formation energies to 0.02 eV on average (0.7% of their mean size), and 99 levels to under 0.01 eV (0.3% of the gap). In 59 cases from across this kind, a search with three times the starts found an HSE06 state that was over 0.1 eV lower (4% of a typical gap) at 10 of 195 charges, by up to 0.85 eV, though at none in a Mo or W dichalcogenide.", "definitions": "A defect counts as named while its guests stay near their sites and no other atom leaves its own by most of a bond. Other defects of the same atoms, such as swaps, weren't searched in full. Charge transition levels are thermodynamic, between the lowest shapes and spins found at each charge, and include the weakly screened energy of charging a sheet in vacuum. Of the band gaps, only the screened hybrid's and G₀W₀'s have that energy too, so a level just beyond another method's edge (a negative depth) can be inside a free sheet's gap. The screened hybrid's depths can be a few tenths of an eV too large, as its gap is mostly wider than G₀W₀'s and lacks spin–orbit coupling. A substrate or a dielectric would narrow the gap, and make donors and acceptors shallower. A carrier spreads over the cell if its mean weight on the outer half of the atoms is over 60% of that on all. A charge that is only such a carrier isn't counted, and a method that doesn't hold a charge has no value for its levels. A defect that is positive at mid-gap acts as a donor, and one that is negative as an acceptor, while a neutral one may still be a deep trap. There two charges are given where a level lies within 0.1 eV, and a neutral defect's spread carrier counts as given up. The screening length is 2π times the in-plane polarisability. One-electron levels are Kohn–Sham eigenvalues above that method's valence band, aligned by the far atoms with no charge correction. They're among the ten bands on either side of the last filled one, less those that spread over the cell. Without spin or spin–orbit coupling each holds two electrons. HSE06's solid reservoirs have r²SCAN+rVV10's cells, which are scaled to its own minimum unless they hold layers, chains or molecules. In a limit that is rich in one of the host's elements, the monolayer sets the other's, and no further compound is considered. A method in which the monolayer is unstable against its elements has no such limits. Heights count from the bent sheet, and nearest atoms are in Å from the defect's middle, with z along the normal. Moments are Hirshfeld's. A small v is a vacancy.", "notes": ["In HSE06 and r²SCAN+rVV10 neutral W_S is metastable, since the same atoms are lower as another defect, which is described at the end. No barrier between them was calculated, and no other neutral value is of that form.", "In HSE06 the level to the charge +2 lies well inside the valence band, and isn't listed.", "At the charge -2, HSE06 didn't hold a further electron at the defect."], "host_values": {"lattice_constants_Å": {"HSE06": [3.096], "r²SCAN+rVV10": [3.107], "rev-vdW-DF2": [3.11]}, "bonds_in_HSE06_Å": {"W–S": [2.39]}, "band_gap_eV": {"HSE06": 2.55, "screened hybrid": 3.12, "r²SCAN+rVV10": 2.11, "rev-vdW-DF2": 1.87, "r²SCAN+rVV10 with spin–orbit coupling": 1.76}, "valence_band_from_the_vacuum_eV": {"HSE06": -6.03, "screened hybrid": -6.36, "r²SCAN+rVV10": -5.87, "rev-vdW-DF2": -5.84, "r²SCAN+rVV10 with spin–orbit coupling": -5.65}, "static_screening_length_in_r²SCAN+rVV10_Å": 36.9, "formation_energy_eV_per_formula_unit": {"HSE06": -2.7, "r²SCAN+rVV10": -2.5, "rev-vdW-DF2": -2.45}}, "formation_energy_when_neutral_eV": {"caution": "Some of these results are doubtful; see the notes after them.", "from bcc W and α-S": {"HSE06": 6.66, "r²SCAN+rVV10": 6.78, "rev-vdW-DF2": 6.6}, "W-rich": {"HSE06": 5.31, "r²SCAN+rVV10": 5.53, "rev-vdW-DF2": 5.38}, "S-rich": {"HSE06": 9.36, "r²SCAN+rVV10": 9.29, "rev-vdW-DF2": 9.05}, "notes_on_the_results": {"caution": ["At the charge 0 the same atoms were 0.2 eV lower as another defect, in HSE06, which isn't counted."]}}, "charge_with_the_Fermi_level_at_mid_gap": {"HSE06": "0", "screened hybrid": "0", "r²SCAN+rVV10": "0", "rev-vdW-DF2": "0"}, "charges_stable_within_the_gap": {"HSE06": [1, 0, -1], "screened hybrid": [1, 0, -1]}, "charge_transition_levels": [{"transition": "(+1/0)", "caution": "Some of these results are doubtful; see the notes after them.", "from_the_vacuum_eV": {"HSE06": -5.12, "screened hybrid": -5.11, "r²SCAN+rVV10": -5.11, "rev-vdW-DF2": -5.19, "r²SCAN+rVV10 with spin–orbit coupling": -5.07}, "above_the_valence_band_eV": {"HSE06": 0.91, "screened hybrid": 1.25, "r²SCAN+rVV10": 0.76, "rev-vdW-DF2": 0.66, "r²SCAN+rVV10 with spin–orbit coupling": 0.59}, "below_the_conduction_band_eV": {"HSE06": 1.64, "screened hybrid": 1.87, "r²SCAN+rVV10": 1.35, "rev-vdW-DF2": 1.22, "r²SCAN+rVV10 with spin–orbit coupling": 1.17}, "notes_on_the_results": {"caution": ["At the charge 0 the same atoms were 0.2 eV lower as another defect, in HSE06, which isn't counted."]}}, {"transition": "(0/-1)", "caution": "Some of these results are doubtful; see the notes after them.", "from_the_vacuum_eV": {"HSE06": -3.99, "screened hybrid": -4.04, "r²SCAN+rVV10": -4.06, "rev-vdW-DF2": -4.11, "r²SCAN+rVV10 with spin–orbit coupling": -4.03}, "above_the_valence_band_eV": {"HSE06": 2.04, "screened hybrid": 2.32, "r²SCAN+rVV10": 1.81, "rev-vdW-DF2": 1.73, "r²SCAN+rVV10 with spin–orbit coupling": 1.62}, "below_the_conduction_band_eV": {"HSE06": 0.51, "screened hybrid": 0.8, "r²SCAN+rVV10": 0.3, "rev-vdW-DF2": 0.14, "r²SCAN+rVV10 with spin–orbit coupling": 0.14}, "notes_on_the_results": {"caution": ["At the charge 0 the same atoms were 0.2 eV lower as another defect, in HSE06, which isn't counted."]}}], "agreement_of_the_methods": "HSE06, r²SCAN+rVV10 and rev-vdW-DF2 agree on the sign of the formation energy from the elements, and span 0.18 eV, or 3% of the largest. HSE06, screened hybrid, r²SCAN+rVV10 and rev-vdW-DF2 agree on its charge at mid-gap. From the vacuum, the 4 functionals' (+1/0) levels span 0.08 eV, or 3% of HSE06's gap. From the vacuum, the 4 functionals' (0/-1) levels span 0.12 eV, or 5% of HSE06's gap.", "states": [{"charge": 1, "method": "HSE06", "net_spin_μB": 1, "structure": "One W lies 0.26 Å outwards and 0.55 Å sideways from a site of S, with 4 S at 2.52 (×2), 3.03 and 3.06 Å and 4 W at 2.54 (×2), 2.87 and 3.56 Å.", "largest_moments_μB": ["W 0.91", "W 0.06"], "Bader_charges_e": ["W +0.65"], "one_electron_levels_in_the_gap_eV": {"HSE06": ["1.71: up, empty, 70% on W, 30% on S", "1.90: up, empty, 78% on W, 22% on S", "2.22: up, empty, 61% on W, 39% on S", "2.34 (×2): up, empty, 63% on W, 37% on S", "1.90: down, empty, 68% on W, 32% on S", "2.19: down, empty, 63% on W, 37% on S", "2.23: down, empty, 76% on W, 24% on S", "2.40 (×2): down, empty, 62% on W, 38% on S"], "r²SCAN+rVV10 with spin–orbit coupling": ["0.06: filled", "1.07: empty", "1.15: empty", "1.21: empty", "1.49 (×2): empty", "1.54: empty", "1.61: empty", "1.67: empty", "1.74: empty"]}, "charge_correction_eV": 0.87, "nearest_atoms": ["W 0.00 0.00 1.73", "W 1.92 1.12 -0.09", "S -1.05 -2.28 1.51", "S -2.50 0.24 1.51", "W 0.45 -1.51 -0.27", "W -1.09 1.16 -0.26", "S 1.96 -2.29 1.46", "S -1.02 2.87 1.46", "S 1.95 2.88 1.52", "S 3.47 0.27 1.51", "S 0.46 0.28 -1.82", "W -2.63 -1.51 -0.13"]}, {"charge": 0, "method": "HSE06", "net_spin_μB": 2, "structure": "One W lies 0.32 Å outwards and 0.23 Å sideways from a site of S, with 3 W at 2.55, 2.68 and 2.71 Å and 5 S at 2.79 (×2), 3.02, 3.09 and 3.17 Å.", "largest_moments_μB": ["W 1.74", "W -0.09", "W -0.06", "W -0.06", "W 0.06"], "Bader_charges_e": ["W +0.53"], "one_electron_levels_in_the_gap_eV": {"HSE06": ["0.54: up, filled, 78% on W, 22% on S", "0.66: up, filled, 77% on W, 23% on S", "2.08: up, empty, 74% on W, 26% on S", "0.19: down, filled, 72% on W, 28% on S"], "r²SCAN+rVV10 with spin–orbit coupling": ["0.45: filled", "0.74: filled", "1.35: empty", "1.71: empty"]}, "nearest_atoms": ["W 0.00 0.00 1.79", "W -1.56 1.08 -0.14", "W 1.49 1.08 -0.15", "W -0.02 -1.55 -0.23", "S 1.49 -2.34 1.47", "S -1.54 -2.31 1.48", "S 1.45 2.80 1.51", "S -1.54 2.82 1.51", "S 3.00 0.21 1.48", "S -3.06 0.22 1.48", "S -0.03 0.24 -1.79"]}, {"charge": -1, "method": "HSE06", "net_spin_μB": 3, "structure": "One W lies 0.40 Å outwards from a site of S, with 3 W at 2.69 Å and 6 S at 3.02 Å.", "largest_moments_μB": ["W 2.56", "W -0.10", "W -0.10", "W -0.10", "W 0.06", "W 0.06", "W 0.06"], "Bader_charges_e": ["W +0.41"], "one_electron_levels_in_the_gap_eV": {"HSE06": ["0.23 (×2): up, filled, 73% on W, 27% on S", "1.06 (×2): up, filled, 80% on W, 20% on S", "1.23: up, filled, 79% on W, 21% on S", "0.49 (×2): down, filled, 73% on W, 27% on S"], "r²SCAN+rVV10 with spin–orbit coupling": ["0.11: filled", "0.19: filled", "0.28: filled", "0.83: filled", "1.09: filled", "1.17: filled"]}, "charge_correction_eV": 0.75, "nearest_atoms": ["W 0.00 0.00 1.89", "W 0.00 -1.77 -0.14", "W -1.53 0.88 -0.14", "W 1.53 0.88 -0.14", "S -1.50 2.60 1.50", "S 3.00 -0.01 1.50", "S 1.50 2.60 1.50", "S -3.00 -0.01 1.50", "S -1.50 -2.60 1.50", "S 1.50 -2.60 1.50", "S 0.00 0.00 -1.73"]}], "lowest_neutral_shapes_of_the_search": [{"method": "r²SCAN+rVV10, roughly, in the small cell", "above_the_lowest_eV": 0.0, "net_spin_μB": 2, "structure": "One W lies 0.31 Å outwards and 0.26 Å sideways from a site of S, with 3 W at 2.53, 2.69 and 2.71 Å and 4 S at 2.77, 2.80, 3.06 and 3.08 Å."}, {"method": "r²SCAN+rVV10, roughly, in the small cell", "above_the_lowest_eV": 0.34, "net_spin_μB": 0, "structure": "One W lies 0.35 Å outwards and 0.58 Å sideways from a site of S, with 4 S at 2.44 (×2) and 3.12 (×2) Å and 5 W at 2.46, 2.81 (×2) and 3.88 (×2) Å."}, {"method": "r²SCAN+rVV10, roughly, in the small cell", "above_the_lowest_eV": 0.37, "net_spin_μB": 0, "structure": "One W lies 1.04 Å sideways from a site of S, with 4 W at 2.34, 2.59, 3.07 and 3.15 Å and 3 S at 2.39, 2.52 and 2.54 Å. Of the host's atoms, these have drawn apart: S–W from 2.39 to 3.31 Å."}], "the_same_neutral_atoms_as_another_defect": {"lower_by_eV": {"HSE06": 0.17, "r²SCAN+rVV10": 0.31}, "method": "HSE06", "net_spin_μB": 0, "structure": "One W lies 0.32 Å outwards and 0.67 Å sideways from a site of S, with 3 S at 2.13, 2.38 and 2.47 Å and 4 W at 2.63 (×2), 2.95 and 3.41 Å. One S lies 2.18 Å outwards and 0.43 Å sideways from a site of S, with 1 W at 2.13 Å. A site of S is empty, and around it W–W is 2.91 and 2.94 (×2) Å, against 3.10 Å in the perfect sheet. Those two sites are 3.10 Å apart, in one plane of atoms. The sheet bends by 0.1 Å across the cell."}, "run_times": ["r²SCAN+rVV10 single point in our DFT code (48 atoms): 15 s on 4 vCPUs (AMD EPYC).", "r²SCAN+rVV10 rough relaxations of the search, up to eight in turn, in our DFT code, 24 runs (48 atoms): 62 to 5,048 s each on 4 vCPUs (AMD EPYC, Intel Xeon).", "relaxations with a learned potential, and not DFT (48 atoms): 11 s on one shared H100.", "relaxations with the learned potential PET-MAD, and not DFT (48 atoms): 87 s on 16 vCPUs (Intel Xeon).", "r²SCAN+rVV10 single point in our DFT code, 6 runs (108 atoms): 37 to 101 s each on 16 vCPUs (AMD EPYC, Intel Xeon).", "r²SCAN+rVV10 relaxation in our DFT code, 14 runs (108 atoms): 65 to 706 s each on 16 vCPUs (AMD EPYC, AMD EPYC 9755, Intel Xeon).", "HSE06 single point in our DFT code (108 atoms): 9 s on one H200.", "HSE06 relaxation in our DFT code, 13 runs (108 atoms): 134 to 1,708 s each on 16 vCPUs (AMD EPYC, AMD EPYC 9755, Intel Xeon).", "r²SCAN+rVV10 search for a lower electronic state in our DFT code, 5 runs (108 atoms): 181 to 509 s each on 16 vCPUs (AMD EPYC, Intel Xeon).", "HSE06 search for a lower electronic state in our DFT code (108 atoms): 885 s on 16 vCPUs (AMD EPYC 9R45).", "HSE06 search for a lower electronic state in our DFT code, 4 runs (108 atoms): 33 to 85 s each on one H100.", "screened hybrid single point in our DFT code (108 atoms): 482 s on 16 vCPUs (AMD EPYC).", "screened hybrid single point with a search for a lower electronic state in our DFT code, 4 runs (108 atoms): 32 to 105 s each on one H100.", "rev-vdW-DF2 single point in our DFT code (108 atoms): 51 s on 16 vCPUs (AMD EPYC 9755).", "rev-vdW-DF2 relaxation with a search for a lower electronic state in our DFT code, 4 runs (108 atoms): 72 to 464 s each on 16 vCPUs (AMD EPYC, Intel Xeon).", "r²SCAN+rVV10 spin–orbit single point in our DFT code (108 atoms): 10 s on one H100.", "r²SCAN+rVV10 spin–orbit single point with a search for a lower electronic state in our DFT code, 4 runs (108 atoms): 16 to 49 s each on one H100."]}